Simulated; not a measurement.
{"series": "on Si(100)-(2×1), with one H on each dimer atom: ZrL₄ binds at Si–H and loses L as HL", "what_changes": "the ligand L", "about": "These values are gathered from the members' own records, and the series may have further members that aren't given here. A pair of members is compared in the methods that have both. The methods disagree on it if two put it in opposite orders, each by more than any stated margin, and it's otherwise too close to tell if one is within that margin. Signs are counted likewise. A percentage is null where the mean size is within the margin. Agreement between methods doesn't show that they're right.", "quantities": [{"quantity": "the barrier from the lowest earlier minimum on the surface to the saddle, in eV", "methods_and_checks": ["Plane-wave PAW DFT on slabs in VASP 6.6.1, with no zero-point terms. A learned potential proposed the structures, r²SCAN+rVV10 converged them, and any other method is a single point on those. This sort of step hasn't been checked against measurements. Where 17 of our saddles' energies from the gas were set against experiments, mostly for small molecules on silicon and metals, r²SCAN+rVV10 was off by 0.38 eV on average (70% of their mean size), and too low in 16. On the same structures the error was 0.30 eV (55%) in rev-vdW-DF2, 0.28 eV (51%) in RPBE. These checks, and any counts of repeated searches, are from calculations in our DFT code, another code. On our DFT code's structures for 81 cases, VASP's barriers and energies differed from that code's by a mean 0.016 eV in r²SCAN+rVV10 (1.4% of their mean size), by 0.009 eV or less in HSE06-D3(BJ) and RPBE (under 1%), and by 0.031 eV in rev-vdW-DF2 (3%). In the 38 quickest of 64 cases that were repeated whole, r²SCAN+rVV10's values differed by a median 0.013 eV (1%). But three of those searches ended with another path or site, and had values up to fourfold, or 1.5 eV, apart. RPBE has no dispersion term, so can put a state that dispersion binds, as it does a large adsorbed molecule, far too high. The methods' agreement is therefore also counted without it. A value “on a cluster” is a hybrid's on the slab, corrected to the named method on a cluster that is cut from it, and so isn't independent of that hybrid's."], "members": [{"member": "Br", "r²SCAN+rVV10": 1.68, "HSE06-D3(BJ)": 1.58, "rev-vdW-DF2": 1.6, "RPBE": 1.8, "ωB97M-V on a cluster": 1.77}, {"member": "I", "r²SCAN+rVV10": 1.68, "HSE06-D3(BJ)": 1.49, "rev-vdW-DF2": 1.52, "RPBE": 2.12, "ωB97M-V on a cluster": 1.91}, {"member": "NEtMe", "note": "Only a part of the step has a saddle."}, {"member": "OMe (monomer)", "r²SCAN+rVV10": 1.07, "HSE06-D3(BJ)": 1.1, "rev-vdW-DF2": 1.04, "RPBE": 1.08, "ωB97M-V on a cluster": 1.31}], "agreement": {"margin": 0.03, "all methods but RPBE and ωB97M-V on a cluster": {"on_each_member's_sign": {"agree": 3, "disagree": 0}, "on_each_pair's_order": {"agree": 2, "disagree": 0, "too_close_to_tell": 1}}, "all methods": {"on_each_member's_sign": {"agree": 3, "disagree": 0}, "on_each_pair's_order": {"agree": 2, "disagree": 1}}, "HSE06-D3(BJ) against r²SCAN+rVV10": {"on_each_member's_sign": {"agree": 3, "disagree": 0}, "on_each_pair's_order": {"agree": 2, "disagree": 0, "too_close_to_tell": 1}, "mean_difference": -0.0867, "mean_absolute_difference_as_percent_of_the_mean_size": 7.2, "mean_absolute_difference_in_changes_between_members_as_percent_of_their_mean_size": 36.1}, "rev-vdW-DF2 against r²SCAN+rVV10": {"on_each_member's_sign": {"agree": 3, "disagree": 0}, "on_each_pair's_order": {"agree": 2, "disagree": 0, "too_close_to_tell": 1}, "mean_difference": -0.09, "mean_absolute_difference_as_percent_of_the_mean_size": 6.1, "mean_absolute_difference_in_changes_between_members_as_percent_of_their_mean_size": 21.3}, "RPBE against r²SCAN+rVV10": {"on_each_member's_sign": {"agree": 3, "disagree": 0}, "on_each_pair's_order": {"agree": 2, "disagree": 0, "too_close_to_tell": 1}, "mean_difference": 0.19, "mean_absolute_difference_as_percent_of_the_mean_size": 12.9, "mean_absolute_difference_in_changes_between_members_as_percent_of_their_mean_size": 70.5}, "ωB97M-V on a cluster against r²SCAN+rVV10": {"on_each_member's_sign": {"agree": 3, "disagree": 0}, "on_each_pair's_order": {"agree": 2, "disagree": 0, "too_close_to_tell": 1}, "mean_difference": 0.187, "mean_absolute_difference_as_percent_of_the_mean_size": 12.6, "mean_absolute_difference_in_changes_between_members_as_percent_of_their_mean_size": 24.6}}}, {"quantity": "the largest rise on the whole way from the reactants to the products, any desorption included, in eV", "methods_and_checks": ["Plane-wave PAW DFT on slabs in VASP 6.6.1, with no zero-point terms. A learned potential proposed the structures, r²SCAN+rVV10 converged them, and any other method is a single point on those. This sort of step hasn't been checked against measurements. Where 17 of our saddles' energies from the gas were set against experiments, mostly for small molecules on silicon and metals, r²SCAN+rVV10 was off by 0.38 eV on average (70% of their mean size), and too low in 16. On the same structures the error was 0.30 eV (55%) in rev-vdW-DF2, 0.28 eV (51%) in RPBE. These checks, and any counts of repeated searches, are from calculations in our DFT code, another code. On our DFT code's structures for 81 cases, VASP's barriers and energies differed from that code's by a mean 0.016 eV in r²SCAN+rVV10 (1.4% of their mean size), by 0.009 eV or less in HSE06-D3(BJ) and RPBE (under 1%), and by 0.031 eV in rev-vdW-DF2 (3%). In the 38 quickest of 64 cases that were repeated whole, r²SCAN+rVV10's values differed by a median 0.013 eV (1%). But three of those searches ended with another path or site, and had values up to fourfold, or 1.5 eV, apart. RPBE has no dispersion term, so can put a state that dispersion binds, as it does a large adsorbed molecule, far too high. The methods' agreement is therefore also counted without it. A value “on a cluster” is a hybrid's on the slab, corrected to the named method on a cluster that is cut from it, and so isn't independent of that hybrid's."], "members": [{"member": "Br", "r²SCAN+rVV10": 1.85, "HSE06-D3(BJ)": 1.81, "rev-vdW-DF2": 1.78, "RPBE": 2.32, "ωB97M-V on a cluster": 1.89}, {"member": "I", "r²SCAN+rVV10": 1.71, "HSE06-D3(BJ)": 1.66, "rev-vdW-DF2": 1.65, "RPBE": 2.47, "ωB97M-V on a cluster": 1.91}, {"member": "NEtMe", "note": "Its own record lists a doubt.", "r²SCAN+rVV10": 0.56, "HSE06-D3(BJ)": 0.48, "rev-vdW-DF2": 0.54, "RPBE": 1.56, "ωB97M-V on a cluster": 0.73}, {"member": "OMe (monomer)", "r²SCAN+rVV10": 1.29, "HSE06-D3(BJ)": 1.11, "rev-vdW-DF2": 1.21, "RPBE": 1.61, "ωB97M-V on a cluster": 1.31}], "agreement": {"margin": 0.03, "all methods but RPBE and ωB97M-V on a cluster": {"on_each_member's_sign": {"agree": 4, "disagree": 0}, "on_each_pair's_order": {"agree": 6, "disagree": 0}}, "all methods": {"on_each_member's_sign": {"agree": 4, "disagree": 0}, "on_each_pair's_order": {"agree": 5, "disagree": 1}}, "HSE06-D3(BJ) against r²SCAN+rVV10": {"on_each_member's_sign": {"agree": 4, "disagree": 0}, "on_each_pair's_order": {"agree": 6, "disagree": 0}, "mean_difference": -0.0875, "mean_absolute_difference_as_percent_of_the_mean_size": 6.5, "mean_absolute_difference_in_changes_between_members_as_percent_of_their_mean_size": 10.5}, "rev-vdW-DF2 against r²SCAN+rVV10": {"on_each_member's_sign": {"agree": 4, "disagree": 0}, "on_each_pair's_order": {"agree": 6, "disagree": 0}, "mean_difference": -0.0575, "mean_absolute_difference_as_percent_of_the_mean_size": 4.3, "mean_absolute_difference_in_changes_between_members_as_percent_of_their_mean_size": 4.4}, "RPBE against r²SCAN+rVV10": {"on_each_member's_sign": {"agree": 4, "disagree": 0}, "on_each_pair's_order": {"agree": 5, "disagree": 1}, "mean_difference": 0.637, "mean_absolute_difference_as_percent_of_the_mean_size": 47.1, "mean_absolute_difference_in_changes_between_members_as_percent_of_their_mean_size": 54.3}, "ωB97M-V on a cluster against r²SCAN+rVV10": {"on_each_member's_sign": {"agree": 4, "disagree": 0}, "on_each_pair's_order": {"agree": 5, "disagree": 0, "too_close_to_tell": 1}, "mean_difference": 0.107, "mean_absolute_difference_as_percent_of_the_mean_size": 7.9, "mean_absolute_difference_in_changes_between_members_as_percent_of_their_mean_size": 15.6}}}, {"quantity": "the saddle's energy from the gas, in eV", "methods_and_checks": ["Plane-wave PAW DFT on slabs in VASP 6.6.1, with no zero-point terms. A learned potential proposed the structures, r²SCAN+rVV10 converged them, and any other method is a single point on those. This sort of step hasn't been checked against measurements. Where 17 of our saddles' energies from the gas were set against experiments, mostly for small molecules on silicon and metals, r²SCAN+rVV10 was off by 0.38 eV on average (70% of their mean size), and too low in 16. On the same structures the error was 0.30 eV (55%) in rev-vdW-DF2, 0.28 eV (51%) in RPBE. These checks, and any counts of repeated searches, are from calculations in our DFT code, another code. On our DFT code's structures for 81 cases, VASP's barriers and energies differed from that code's by a mean 0.016 eV in r²SCAN+rVV10 (1.4% of their mean size), by 0.009 eV or less in HSE06-D3(BJ) and RPBE (under 1%), and by 0.031 eV in rev-vdW-DF2 (3%). In the 38 quickest of 64 cases that were repeated whole, r²SCAN+rVV10's values differed by a median 0.013 eV (1%). But three of those searches ended with another path or site, and had values up to fourfold, or 1.5 eV, apart. RPBE has no dispersion term, so can put a state that dispersion binds, as it does a large adsorbed molecule, far too high. The methods' agreement is therefore also counted without it. A value “on a cluster” is a hybrid's on the slab, corrected to the named method on a cluster that is cut from it, and so isn't independent of that hybrid's."], "members": [{"member": "Br", "r²SCAN+rVV10": 1.2, "HSE06-D3(BJ)": 0.79, "rev-vdW-DF2": 1.09, "RPBE": 2.32, "ωB97M-V on a cluster": 1.05}, {"member": "I", "r²SCAN+rVV10": 1.21, "HSE06-D3(BJ)": 0.66, "rev-vdW-DF2": 1.0, "RPBE": 2.47, "ωB97M-V on a cluster": 1.19}, {"member": "NEtMe", "note": "Only a part of the step has a saddle."}, {"member": "OMe (monomer)", "r²SCAN+rVV10": 0.57, "HSE06-D3(BJ)": 0.5, "rev-vdW-DF2": 0.56, "RPBE": 1.61, "ωB97M-V on a cluster": 0.74}], "agreement": {"margin": 0.03, "all methods but RPBE and ωB97M-V on a cluster": {"on_each_member's_sign": {"agree": 3, "disagree": 0}, "on_each_pair's_order": {"agree": 2, "disagree": 0, "too_close_to_tell": 1}}, "all methods": {"on_each_member's_sign": {"agree": 3, "disagree": 0}, "on_each_pair's_order": {"agree": 2, "disagree": 1}}, "HSE06-D3(BJ) against r²SCAN+rVV10": {"on_each_member's_sign": {"agree": 3, "disagree": 0}, "on_each_pair's_order": {"agree": 2, "disagree": 0, "too_close_to_tell": 1}, "mean_difference": -0.343, "mean_absolute_difference_as_percent_of_the_mean_size": 34.6, "mean_absolute_difference_in_changes_between_members_as_percent_of_their_mean_size": 75.0}, "rev-vdW-DF2 against r²SCAN+rVV10": {"on_each_member's_sign": {"agree": 3, "disagree": 0}, "on_each_pair's_order": {"agree": 2, "disagree": 0, "too_close_to_tell": 1}, "mean_difference": -0.11, "mean_absolute_difference_as_percent_of_the_mean_size": 11.1, "mean_absolute_difference_in_changes_between_members_as_percent_of_their_mean_size": 31.3}, "RPBE against r²SCAN+rVV10": {"on_each_member's_sign": {"agree": 3, "disagree": 0}, "on_each_pair's_order": {"agree": 2, "disagree": 0, "too_close_to_tell": 1}, "mean_difference": 1.14, "mean_absolute_difference_as_percent_of_the_mean_size": 114.8, "mean_absolute_difference_in_changes_between_members_as_percent_of_their_mean_size": 34.4}, "ωB97M-V on a cluster against r²SCAN+rVV10": {"on_each_member's_sign": {"agree": 3, "disagree": 0}, "on_each_pair's_order": {"agree": 2, "disagree": 0, "too_close_to_tell": 1}, "mean_difference": 0.0, "mean_absolute_difference_as_percent_of_the_mean_size": 11.4, "mean_absolute_difference_in_changes_between_members_as_percent_of_their_mean_size": 50.0}}}, {"quantity": "the adsorption energy, in eV", "methods_and_checks": ["Plane-wave PAW DFT on slabs in VASP 6.6.1, with no zero-point terms. A learned potential proposed the structures, r²SCAN+rVV10 converged them, and any other method is a single point on those. This sort of step hasn't been checked against measurements. Where 17 of our saddles' energies from the gas were set against experiments, mostly for small molecules on silicon and metals, r²SCAN+rVV10 was off by 0.38 eV on average (70% of their mean size), and too low in 16. On the same structures the error was 0.30 eV (55%) in rev-vdW-DF2, 0.28 eV (51%) in RPBE. These checks, and any counts of repeated searches, are from calculations in our DFT code, another code. On our DFT code's structures for 81 cases, VASP's barriers and energies differed from that code's by a mean 0.016 eV in r²SCAN+rVV10 (1.4% of their mean size), by 0.009 eV or less in HSE06-D3(BJ) and RPBE (under 1%), and by 0.031 eV in rev-vdW-DF2 (3%). In the 38 quickest of 64 cases that were repeated whole, r²SCAN+rVV10's values differed by a median 0.013 eV (1%). But three of those searches ended with another path or site, and had values up to fourfold, or 1.5 eV, apart. RPBE has no dispersion term, so can put a state that dispersion binds, as it does a large adsorbed molecule, far too high. The methods' agreement is therefore also counted without it. A value “on a cluster” is a hybrid's on the slab, corrected to the named method on a cluster that is cut from it, and so isn't independent of that hybrid's."], "members": [{"member": "Br", "r²SCAN+rVV10": -0.48, "HSE06-D3(BJ)": -0.8, "rev-vdW-DF2": -0.51, "RPBE": 0.52, "ωB97M-V on a cluster": -0.73}, {"member": "I", "r²SCAN+rVV10": -0.47, "HSE06-D3(BJ)": -0.83, "rev-vdW-DF2": -0.52, "RPBE": 0.36, "ωB97M-V on a cluster": -0.72}, {"member": "NEtMe", "note": "Its own record lists a doubt.", "r²SCAN+rVV10": -0.83, "HSE06-D3(BJ)": -0.96, "rev-vdW-DF2": -0.83, "RPBE": 0.71, "ωB97M-V on a cluster": -0.94}, {"member": "OMe (monomer)", "r²SCAN+rVV10": -0.51, "HSE06-D3(BJ)": -0.6, "rev-vdW-DF2": -0.48, "RPBE": 0.53, "ωB97M-V on a cluster": -0.57}], "agreement": {"margin": 0.03, "all methods but RPBE and ωB97M-V on a cluster": {"on_each_member's_sign": {"agree": 4, "disagree": 0}, "on_each_pair's_order": {"agree": 3, "disagree": 1, "too_close_to_tell": 2}}, "all methods": {"on_each_member's_sign": {"agree": 0, "disagree": 4}, "on_each_pair's_order": {"agree": 0, "disagree": 4, "too_close_to_tell": 2}}, "HSE06-D3(BJ) against r²SCAN+rVV10": {"on_each_member's_sign": {"agree": 4, "disagree": 0}, "on_each_pair's_order": {"agree": 3, "disagree": 1, "too_close_to_tell": 2}, "mean_difference": -0.225, "mean_absolute_difference_as_percent_of_the_mean_size": 39.3, "mean_absolute_difference_in_changes_between_members_as_percent_of_their_mean_size": 90.1}, "rev-vdW-DF2 against r²SCAN+rVV10": {"on_each_member's_sign": {"agree": 4, "disagree": 0}, "on_each_pair's_order": {"agree": 3, "disagree": 1, "too_close_to_tell": 2}, "mean_difference": -0.0125, "mean_absolute_difference_as_percent_of_the_mean_size": 4.8, "mean_absolute_difference_in_changes_between_members_as_percent_of_their_mean_size": 24.3}, "RPBE against r²SCAN+rVV10": {"on_each_member's_sign": {"agree": 0, "disagree": 4}, "on_each_pair's_order": {"agree": 0, "disagree": 4, "too_close_to_tell": 2}, "mean_difference": 1.1, "mean_absolute_difference_as_percent_of_the_mean_size": 192.6, "mean_absolute_difference_in_changes_between_members_as_percent_of_their_mean_size": 195.5}, "ωB97M-V on a cluster against r²SCAN+rVV10": {"on_each_member's_sign": {"agree": 4, "disagree": 0}, "on_each_pair's_order": {"agree": 3, "disagree": 1, "too_close_to_tell": 2}, "mean_difference": -0.167, "mean_absolute_difference_as_percent_of_the_mean_size": 29.3, "mean_absolute_difference_in_changes_between_members_as_percent_of_their_mean_size": 64.0}}}, {"quantity": "the reaction energy, in eV", "methods_and_checks": ["Plane-wave PAW DFT on slabs in VASP 6.6.1, with no zero-point terms. A learned potential proposed the structures, r²SCAN+rVV10 converged them, and any other method is a single point on those. This sort of step hasn't been checked against measurements. Where 17 of our saddles' energies from the gas were set against experiments, mostly for small molecules on silicon and metals, r²SCAN+rVV10 was off by 0.38 eV on average (70% of their mean size), and too low in 16. On the same structures the error was 0.30 eV (55%) in rev-vdW-DF2, 0.28 eV (51%) in RPBE. These checks, and any counts of repeated searches, are from calculations in our DFT code, another code. On our DFT code's structures for 81 cases, VASP's barriers and energies differed from that code's by a mean 0.016 eV in r²SCAN+rVV10 (1.4% of their mean size), by 0.009 eV or less in HSE06-D3(BJ) and RPBE (under 1%), and by 0.031 eV in rev-vdW-DF2 (3%). In the 38 quickest of 64 cases that were repeated whole, r²SCAN+rVV10's values differed by a median 0.013 eV (1%). But three of those searches ended with another path or site, and had values up to fourfold, or 1.5 eV, apart. RPBE has no dispersion term, so can put a state that dispersion binds, as it does a large adsorbed molecule, far too high. The methods' agreement is therefore also counted without it. A value “on a cluster” is a hybrid's on the slab, corrected to the named method on a cluster that is cut from it, and so isn't independent of that hybrid's."], "members": [{"member": "Br", "r²SCAN+rVV10": 1.37, "HSE06-D3(BJ)": 1.01, "rev-vdW-DF2": 1.26, "RPBE": 1.84, "ωB97M-V on a cluster": 1.16}, {"member": "I", "r²SCAN+rVV10": 1.24, "HSE06-D3(BJ)": 0.83, "rev-vdW-DF2": 1.12, "RPBE": 1.83, "ωB97M-V on a cluster": 1.01}, {"member": "NEtMe", "note": "Its own record lists a doubt.", "r²SCAN+rVV10": -0.35, "HSE06-D3(BJ)": -0.66, "rev-vdW-DF2": -0.4, "RPBE": 0.53}, {"member": "OMe (monomer)", "r²SCAN+rVV10": 0.79, "HSE06-D3(BJ)": 0.5, "rev-vdW-DF2": 0.72, "RPBE": 1.17, "ωB97M-V on a cluster": 0.71}], "agreement": {"margin": 0.03, "all methods but RPBE and ωB97M-V on a cluster": {"on_each_member's_sign": {"agree": 4, "disagree": 0}, "on_each_pair's_order": {"agree": 6, "disagree": 0}}, "all methods": {"on_each_member's_sign": {"agree": 3, "disagree": 1}, "on_each_pair's_order": {"agree": 5, "disagree": 0, "too_close_to_tell": 1}}, "HSE06-D3(BJ) against r²SCAN+rVV10": {"on_each_member's_sign": {"agree": 4, "disagree": 0}, "on_each_pair's_order": {"agree": 6, "disagree": 0}, "mean_difference": -0.343, "mean_absolute_difference_as_percent_of_the_mean_size": 36.5, "mean_absolute_difference_in_changes_between_members_as_percent_of_their_mean_size": 7.3}, "rev-vdW-DF2 against r²SCAN+rVV10": {"on_each_member's_sign": {"agree": 4, "disagree": 0}, "on_each_pair's_order": {"agree": 6, "disagree": 0}, "mean_difference": -0.0875, "mean_absolute_difference_as_percent_of_the_mean_size": 9.3, "mean_absolute_difference_in_changes_between_members_as_percent_of_their_mean_size": 4.5}, "RPBE against r²SCAN+rVV10": {"on_each_member's_sign": {"agree": 3, "disagree": 1}, "on_each_pair's_order": {"agree": 5, "disagree": 0, "too_close_to_tell": 1}, "mean_difference": 0.58, "mean_absolute_difference_as_percent_of_the_mean_size": 61.9, "mean_absolute_difference_in_changes_between_members_as_percent_of_their_mean_size": 28.9}, "ωB97M-V on a cluster against r²SCAN+rVV10": {"on_each_member's_sign": {"agree": 3, "disagree": 0}, "on_each_pair's_order": {"agree": 3, "disagree": 0}, "mean_difference": -0.173, "mean_absolute_difference_as_percent_of_the_mean_size": 15.3, "mean_absolute_difference_in_changes_between_members_as_percent_of_their_mean_size": 25.9}}}]}